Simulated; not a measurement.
{"material": "Y₃Au₂ on InAlP₂(001)", "family": "metallic compounds on III–V and II–VI semiconductors", "design": {"semiconductor": "InAlP2", "face": "(001)", "contact": "Y3Au2"}, "name": "Y₃Au₂ on InAlP₂(001)", "semiconductor": "InAlP2", "semiconductor_face": "(001)", "contact": "Y3Au2", "contact_structure": "relaxed from COD 2018283", "contact_space_group": "P4/mbm", "spin": "none, so any magnetic order is left out", "terminating_element": null, "segregated_element": null, "method": "Periodic cells of alternating semiconductor and contact, each with two interfaces and its own orientation of the contact, which takes the strain. The learned potential PET-MAD chose each cell's endings and arrangement. Our DFT code then relaxed all but the semiconductor's middle in r²SCAN (PAW, 480 eV). A barrier joins r²SCAN's Fermi level to the bulk's HSE06 band edges through the electrostatic potential in that middle, with spin–orbit coupling in the valence edge. It and the interface energy are means of the cell's two interfaces. The interface energy is against the bulk semiconductor and the strained contact, whose strain energy is the learned potential's, at the chemical potentials given, which are in the middle of any range that is left free, and against the pure element for any added atoms. That with no reservoir has each cell at the potentials that favour it least, of those that the two crystals allow with the difference between the two mixed elements held as given. A relaxation has settled once its forces are under 0.12 eV/Å and the next step promises under 0.03 eV, or once they are under 0.35 eV/Å and two steps have gained under 0.03 eV.", "check_against_measurements": {"summary": "This method failed its comparison with measurements on such contacts. Against 47 published barriers of cleanly laid contacts on III–V crystals, nearly all pure metals and two on an antimony-covered face, it was 0.30 eV off (root mean square), and 0.19 eV too low on average. The difference between two contacts on one crystal was 0.22 eV off, which is worse than the 0.17 eV of predicting none, though the difference between two semiconductors under one metal did beat that. These compounds, the ordered alloys and interface energies are unchecked. So these values are this method's, and aren't known to be a real contact's.", "properties": {}}, "notes": ["every interface is clean and at 0 K; the search lets the outer 3 to 4 Å of each crystal mix, which for a reactive metal can take up most or all of the contact, as that may be only 11 Å thick", "the search is short and can miss the lowest arrangement, and the barriers have no image lowering or band bending", "the k-mesh is shifted to leave out the zone's centre, so states at a band's very edge aren't sampled; a negative barrier means that the Fermi level lies in the band, and its size is rough", "VASP supplied the band edges' small steps from the k-mesh to the true extrema, and the spin–orbit shift", "the two mixed elements' chemical potentials differ as the energies of formation of InP and AlP do, or as nearly as the contact allows", "InAlP₂ is an ordered crystal, which stands for the alloy with equal parts"], "caution": "Some of these results are doubtful; see the notes after them.", "electron_barrier_eV": 1.0, "hole_barrier_eV": 1.23, "hse06_band_gap_eV": 2.23, "interface_energy_J_per_m2": -1.47, "interface_energy_with_no_reservoir_J_per_m2": -0.88, "values_are": "means over the cells", "cells_without_a_result": 0, "barrier_standard_error_eV": 0.31, "barrier_standard_error_is": "from the difference between a cell's two interfaces", "chemical_potentials_against_the_elements_eV": {"In": -0.36, "Al": -1.1, "P": -0.36, "Y": -0.65, "Au": -0.98}, "cells": [{"contact_face": "(001)", "contact_strains_percent": [-1.2, -1.2], "area_angstrom2": 64.4, "formula": "Al16Au12In16P38Y22", "electron_barrier_eV": 1.0, "hole_barrier_eV": 1.23, "interface_energy_J_per_m2": -1.47, "rough_electron_barriers_at_the_semiconductors_upper_and_lower_faces_from_the_field_in_its_middle_eV": [0.69, 1.31], "k_mesh": [4, 4, 1], "largest_force_eV_per_angstrom": 0.087, "relaxation_settled": true, "thickest_mixed_layer_angstrom": 4.8, "contact_atoms": 34, "contact_atoms_over_3.6_angstrom_from_the_semiconductors": 10, "structure_from_the_learned_potential": {"lattice_angstrom": [[8.024, 0.0, 0.0], [0.0, 8.024, 0.0], [-1.09, -4.067, 38.216]], "species": ["Au", "Au", "Au", "Au", "P", "Y", "Y", "Y", "Y", "Y", "P", "P", "P", "In", "P", "Y", "In", "In", "In", "P", "P", "P", "P", "Al", "Al", "Al", "Al", "P", "P", "P", "P", "In", "In", "In", "In", "P", "P", "P", "P", "Al", "Al", "Al", "Al", "P", "P", "P", "P", "In", "In", "In", "In", "P", "P", "P", "P", "Al", "Al", "Al", "Al", "P", "P", "P", "P", "In", "In", "In", "In", "P", "P", "P", "P", "Al", "Al", "Al", "Al", "Y", "P", "P", "P", "P", "Y", "Y", "Y", "Au", "Y", "Au", "Y", "Au", "Au", "P", "Y", "Y", "Y", "Y", "Au", "Au", "Au", "Au", "Y", "Y", "Y", "Y", "Y", "Y"], "cartesian_positions_angstrom": [[5.007, 8.116, -15.95], [8.044, 0.861, -15.172], [1.986, 6.671, -15.165], [3.659, 2.869, -15.493], [6.452, 4.708, -15.065], [1.029, 3.708, -14.473], [4.243, 5.606, -13.549], [5.708, 2.254, -13.612], [7.376, 6.816, -13.166], [2.492, 0.473, -12.767], [0.089, 1.612, -12.621], [1.703, 5.661, -12.322], [5.093, 7.809, -11.933], [2.98, 3.374, -11.669], [5.517, 4.166, -11.482], [6.224, 1.79, -10.255], [1.929, 6.725, -9.866], [5.789, 6.105, -9.826], [2.144, 1.588, -9.635], [7.942, 6.092, -8.398], [0.041, 2.034, -8.281], [3.836, 6.008, -8.271], [4.257, 1.94, -8.26], [0.009, 4.052, -7.04], [4.009, 3.948, -7.016], [8.001, 0.04, -6.985], [4.029, 8.02, -6.949], [6.026, -0.014, -5.659], [6.027, 4.028, -5.716], [1.994, -0.005, -5.69], [2.003, 4.023, -5.713], [6.018, 6.018, -4.14], [6.018, 2.006, -4.14], [2.006, 6.018, -4.14], [2.006, 2.006, -4.14], [0.0, 6.018, -2.588], [0.0, 2.006, -2.588], [4.012, 6.018, -2.588], [4.012, 2.006, -2.588], [0.0, 0.0, -1.294], [8.024, 4.012, -1.294], [4.012, 8.024, -1.294], [4.012, 4.012, -1.294], [6.018, 0.0, 0.0], [6.018, 4.012, 0.0], [2.006, 0.0, 0.0], [2.006, 4.012, 0.0], [6.018, 6.018, 1.552], [6.018, 2.006, 1.552], [2.006, 6.018, 1.552], [2.006, 2.006, 1.552], [0.0, 6.018, 3.104], [0.0, 2.006, 3.104], [4.012, 6.018, 3.104], [4.012, 2.006, 3.104], [0.0, 0.0, 4.398], [8.024, 4.012, 4.398], [4.012, 8.024, 4.398], [4.012, 4.012, 4.398], [6.01, -0.056, 5.684], [6.018, 4.012, 5.736], [2.014, 0.018, 5.712], [2.006, 4.009, 5.672], [6.022, 1.933, 7.206], [1.996, 5.994, 7.218], [2.021, 2.052, 7.25], [5.993, 6.029, 7.322], [8.013, 1.993, 8.787], [4.048, 2.028, 8.813], [0.044, 6.083, 8.857], [3.922, 5.998, 8.919], [7.447, 4.021, 9.924], [4.766, 3.986, 10.007], [3.482, 0.077, 10.039], [0.688, 0.077, 10.039], [2.239, 5.831, 11.83], [0.251, 3.713, 12.113], [4.148, 3.756, 12.319], [4.227, 7.791, 12.315], [0.116, 7.785, 12.348], [6.219, 5.676, 12.606], [6.19, 1.777, 12.64], [2.162, 1.71, 12.829], [1.046, 4.806, 14.312], [3.941, 3.959, 15.1], [5.038, 0.891, 15.175], [8.026, 7.65, 15.156], [2.932, 6.787, 15.316], [1.207, 2.317, 15.616], [6.632, 5.046, 15.338], [1.201, 5.165, 17.241], [6.607, 2.523, 17.023], [2.869, 0.941, 17.336], [5.381, 6.504, 17.304], [6.917, 4.782, 19.204], [1.046, 2.681, 19.056], [5.194, 0.858, 19.172], [2.904, 6.716, 19.339], [3.952, 3.84, 19.107], [8.097, 7.897, 19.269], [1.239, 4.828, 21.158], [6.426, 2.493, 21.278], [2.87, 1.278, 21.185], [5.358, 6.494, 21.15]]}, "structure_relaxed_in_r2scan": {"lattice_angstrom": [[8.024, 0.0, 0.0], [0.0, 8.024, 0.0], [-1.012, -4.093, 38.273]], "species": ["Au", "Au", "Au", "Au", "P", "Y", "Y", "Y", "Y", "Y", "P", "P", "P", "In", "P", "Y", "In", "In", "In", "P", "P", "P", "P", "Al", "Al", "Al", "Al", "P", "P", "P", "P", "In", "In", "In", "In", "P", "P", "P", "P", "Al", "Al", "Al", "Al", "P", "P", "P", "P", "In", "In", "In", "In", "P", "P", "P", "P", "Al", "Al", "Al", "Al", "P", "P", "P", "P", "In", "In", "In", "In", "P", "P", "P", "P", "Al", "Al", "Al", "Al", "Y", "P", "P", "P", "P", "Y", "Y", "Y", "Au", "Y", "Au", "Y", "Au", "Au", "P", "Y", "Y", "Y", "Y", "Au", "Au", "Au", "Au", "Y", "Y", "Y", "Y", "Y", "Y"], "cartesian_positions_angstrom": [[4.912, 8.104, -15.985], [8.038, 0.922, -15.192], [1.986, 6.679, -15.165], [3.665, 2.888, -15.52], [6.495, 4.702, -15.061], [1.037, 3.716, -14.435], [4.248, 5.582, -13.559], [5.696, 2.266, -13.615], [7.387, 6.848, -13.214], [2.496, 0.458, -12.746], [0.103, 1.619, -12.608], [1.691, 5.697, -12.305], [5.113, 7.792, -11.924], [2.919, 3.4, -11.68], [5.465, 4.131, -11.491], [6.245, 1.79, -10.261], [1.946, 6.709, -9.842], [5.8, 6.084, -9.851], [2.15, 1.589, -9.651], [7.938, 6.084, -8.394], [0.044, 2.023, -8.274], [3.865, 6.006, -8.263], [4.267, 1.935, -8.262], [0.004, 4.046, -7.037], [4.015, 3.944, -7.018], [7.996, 0.028, -6.984], [4.035, 8.018, -6.95], [6.026, -0.013, -5.65], [6.026, 4.026, -5.703], [1.995, -0.006, -5.685], [2.004, 4.019, -5.706], [6.018, 6.018, -4.14], [6.018, 2.006, -4.14], [2.006, 6.018, -4.14], [2.006, 2.006, -4.14], [0.0, 6.018, -2.588], [0.0, 2.006, -2.588], [4.012, 6.018, -2.588], [4.012, 2.006, -2.588], [0.0, 0.0, -1.294], [8.024, 4.012, -1.294], [4.012, 8.024, -1.294], [4.012, 4.012, -1.294], [6.018, 0.0, 0.0], [6.018, 4.012, 0.0], [2.006, 0.0, 0.0], [2.006, 4.012, 0.0], [6.018, 6.018, 1.552], [6.018, 2.006, 1.552], [2.006, 6.018, 1.552], [2.006, 2.006, 1.552], [0.0, 6.018, 3.104], [0.0, 2.006, 3.104], [4.012, 6.018, 3.104], [4.012, 2.006, 3.104], [0.0, 0.0, 4.398], [8.024, 4.012, 4.398], [4.012, 8.024, 4.398], [4.012, 4.012, 4.398], [6.013, -0.035, 5.668], [6.018, 4.011, 5.747], [2.013, 0.009, 5.729], [2.005, 4.008, 5.669], [6.02, 1.926, 7.225], [2.008, 5.974, 7.231], [2.023, 2.057, 7.258], [6.01, 6.057, 7.293], [8.018, 1.969, 8.798], [4.038, 2.001, 8.83], [0.032, 6.048, 8.84], [3.968, 5.981, 8.863], [7.465, 3.99, 9.928], [4.74, 3.978, 9.994], [3.483, 0.011, 10.021], [0.671, 0.03, 10.028], [2.181, 5.867, 11.98], [0.235, 3.73, 12.128], [4.116, 3.806, 12.296], [4.21, 7.807, 12.271], [0.083, 7.831, 12.342], [6.232, 5.69, 12.558], [6.15, 1.818, 12.662], [2.17, 1.725, 12.875], [0.976, 4.773, 14.391], [3.932, 3.963, 15.095], [5.012, 1.017, 15.216], [7.958, 7.685, 15.164], [2.958, 6.826, 15.293], [1.271, 2.268, 15.645], [6.593, 5.079, 15.283], [1.299, 5.218, 17.261], [6.658, 2.626, 16.984], [2.866, 0.872, 17.391], [5.353, 6.448, 17.354], [6.965, 4.824, 19.226], [1.068, 2.702, 19.044], [5.239, 0.915, 19.149], [2.883, 6.696, 19.404], [3.941, 3.772, 19.122], [8.05, 7.933, 19.201], [1.265, 4.82, 21.216], [6.399, 2.551, 21.368], [2.889, 1.275, 21.207], [5.327, 6.449, 21.203]]}}], "notes_on_the_results": {"notes": ["in cell 1 the two interfaces together are rich in the semiconductor's anions, as the search could choose among a face's endings and add atoms; a real contact with fewer to draw on could have another barrier", "in its cell the two crystals have mixed, so the interface isn't abrupt: the barrier there is that of the mixed layer found, and not of the contact's own crystal and face, and the interface energy includes the heat of that reaction, as far as this thin cell and short search let it go", "the search could add or remove atoms at the chemical potentials given, as if from a reservoir, and the interface energy includes what that gained; had the two crystals been their only source, with pure elements left over or the alloy's proportions shifted, the same cells would give −0.88 J/m², or less if those elements reacted in turn", "along (001) this ordered alloy is a stack of pure planes, and the search tried only three of each face's four endings, so which parent compound's layer meets the contact, and a surplus of up to a plane, may come from that limit or from only a slight preference"]}, "run_times": ["structure search with the learned potential PET-MAD, 2 runs (104 atoms): 525 to 878 s each on 16 vCPUs (AMD EPYC).", "r²SCAN relaxation in our DFT code (104 atoms): 90 s on 16 vCPUs (AMD EPYC).", "r²SCAN single point in our DFT code (104 atoms): 623 s on 16 vCPUs (Intel Xeon)."]}